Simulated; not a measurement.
{"guest": "S", "face": "ScSi(010)", "about": "S in place of Si, from the face inwards. That bears on whether it gathers at the face of a growing film of ScSi, or is buried in it. The face was cut from the crystal with a = 3.98, b = 9.87, c = 3.66 Å, with Sc outermost.", "method": "Plane-wave PAW DFT in VASP 6.6.1, with its usual datasets at 450 eV. rev-vdW-DF2 made the structures, from the proposals of the learned potential PET-MAD. RPBE, BEEF-vdW and r²SCAN+rVV10 are single points on those, with all lengths scaled to each one's own lattice. The face is an ideal one, in a small cell with no other defect, and energies are electronic unless they say otherwise. The slab is Sc24Si24, 12.5 Å thick with its lowest 16 atoms held, in a cell of 0.58 nm² by 26.1 Å. Its k-mesh is 3×3 for structures and 4×4 shifted for energies, which are extrapolated from a Gaussian smearing of 0.2 eV, and have a dipole correction. The slab's runs have no spin, and each state was tested for a magnet from one start in rev-vdW-DF2. Against rev-vdW-DF2's, lengths are +1.2% in RPBE, +0.1% in BEEF-vdW, +0.2% in r²SCAN+rVV10. The guest is counted from H2S less H2, in the gas, and the atom that it replaces from solid Si, which needn't be in equilibrium with this compound.", "search": "One Si atom was replaced in each of 3 of its planes. At each site, PET-MAD relaxed 32 starts up to 1.5 Å off the site, and DFT the lowest one or two that stayed within 2.4 Å of it and left the other atoms on theirs. Any structure in which whole planes of the film had slid was set aside, even if lower, since these values are for the unfaulted film. The guest may be lower between the atoms, on top of the face, or where a neighbour has filled the site, none of which is sought here, and nor is any barrier.", "known_errors": ["Our check against measurements, mostly quoted ones, had only lone atoms in pure metals, with no halogen and only two on a lattice site. It added the interstitials' zero-point energies. For the deepest H's energy against the enthalpy of solution in the bulk, in 14 cases (H), rev-vdW-DF2 was off by a mean 0.11 eV (24% of their mean size), and by 21% in the changes between them, which met our mark. The first figure is 42% in RPBE, 52% in BEEF-vdW and 23% in r²SCAN+rVV10. For the face's state against the deepest, beside the enthalpy of segregation, in 15 cases (C, S, Si and H), rev-vdW-DF2 was off by a mean 0.29 eV (23% of their mean size), and by 56% in the changes between them, which missed our mark. The first figure is 25% in RPBE, 25% in BEEF-vdW and 30% in r²SCAN+rVV10. Those on a lattice site were off by 0.70 eV (50%) and 0.75 eV (79%), against measurements that we had marked beforehand as weak.", "In random samples, the differences between a case's states and tops moved by a mean 0.01 eV (1% of their mean size) and at most 0.10 eV, in 174 cases, with two more k-points each way in rev-vdW-DF2. Lone atoms' formation energies then moved by a mean 0.01 eV (1% of their mean size) and at most 0.14 eV, in 171 cases. The Bader charges' grid wasn't tested.", "Our DFT code, a second code with its own datasets, differed on the energies between states and tops by a mean 0.02 eV (1% of their mean size) and at most 0.14 eV, in 122 cases, and in r²SCAN+rVV10 by a mean 0.02 eV (1% of their mean size) and at most 0.15 eV, in 122 cases. It didn't repeat the formation energies.", "On lattice sites, a larger slab moved those differences in rev-vdW-DF2 by a mean 0.11 eV (13% of their mean size) and at most 0.53 eV, in 18 cases, and the formation energies by a mean 0.09 eV (5% of their mean size) and at most 0.59 eV, in 20 cases.", "Between the atoms, a larger slab moved those differences in rev-vdW-DF2 by a mean 0.08 eV (4% of their mean size) and at most 0.37 eV, in 9 cases, and the formation energies by a mean 0.05 eV (4% of their mean size) and at most 0.20 eV, in 9 cases.", "With three times the starts, on the same potential, 1 of 119 states and 1 of 15 tops were new or over 0.05 eV lower."], "sites": [{"site_under_the_outermost_atoms_Å": 0.4, "the_guest_lies": "beside or over the vacancy, rather than in it", "formation_energy_eV": {"rev-vdW-DF2": -1.85, "RPBE": -1.37, "BEEF-vdW": -1.73, "r²SCAN+rVV10": -1.88, "range": "0.51 eV, 30% of their mean size", "signs": "agree"}, "energy_over_that_at_5.4_Å_eV": {"rev-vdW-DF2": -1.17, "RPBE": -1.42, "BEEF-vdW": -1.37, "r²SCAN+rVV10": -1.37, "range": "0.25 eV, 19% of their mean size", "signs": "agree"}, "in_rev-vdW-DF2": {"move_off_the_site_Å": 1.5, "height_over_the_clean_face's_outermost_atoms_Å": 1.1, "nearest_neighbours_Å": {"Sc": [2.69, 2.69, 2.69, 2.69]}, "bader_charge_e": -1.36, "largest_move_of_a_film_atom_Å": 0.24, "it_and_its_neighbours_Å": "S 0.00 0.00 1.10; Sc 1.79 1.71 0.06; Sc -1.79 -1.71 0.06; Sc -1.79 1.71 0.06; Sc 1.79 -1.71 0.06"}}, {"site_under_the_outermost_atoms_Å": 2.1, "the_guest_lies": "in the site", "formation_energy_eV": {"rev-vdW-DF2": -0.99, "RPBE": -0.29, "BEEF-vdW": -0.68, "r²SCAN+rVV10": -0.9, "range": "0.70 eV, 98% of their mean size", "signs": "agree"}, "energy_over_that_at_5.4_Å_eV": {"rev-vdW-DF2": -0.31, "RPBE": -0.35, "BEEF-vdW": -0.32, "r²SCAN+rVV10": -0.39, "range": "0.08 eV, 23% of their mean size", "signs": "agree"}, "in_rev-vdW-DF2": {"move_off_the_site_Å": 0.36, "height_over_the_clean_face's_outermost_atoms_Å": -2.43, "nearest_neighbours_Å": {"Sc": [2.48, 2.64, 2.64, 2.64, 2.64], "Si": [2.99, 2.99]}, "bader_charge_e": -1.45, "largest_move_of_a_film_atom_Å": 0.27, "it_and_its_neighbours_Å": "S 0.00 0.00 -2.43; Sc 0.00 0.00 -4.92; Sc 1.91 1.82 -2.62; Sc 1.91 -1.82 -2.62; Sc -1.91 1.82 -2.62; Sc -1.91 -1.82 -2.62; Si 0.00 1.93 -0.14; Si 0.00 -1.93 -0.14"}}, {"site_under_the_outermost_atoms_Å": 5.4, "the_guest_lies": "in the site", "formation_energy_eV": {"rev-vdW-DF2": -0.68, "RPBE": 0.05, "BEEF-vdW": -0.36, "r²SCAN+rVV10": -0.52, "range": "0.73 eV, 181% of their mean size", "signs": "differ"}, "in_rev-vdW-DF2": {"move_off_the_site_Å": 0.32, "height_over_the_clean_face's_outermost_atoms_Å": -5.07, "nearest_neighbours_Å": {"Sc": [2.54, 2.64, 2.65, 2.65, 2.65], "Si": [2.79, 2.79]}, "bader_charge_e": -1.43, "largest_move_of_a_film_atom_Å": 0.13, "it_and_its_neighbours_Å": "S 0.00 0.00 -5.07; Sc 0.00 0.00 -2.53; Sc -1.92 1.80 -4.81; Sc 1.92 1.80 -4.81; Sc -1.92 -1.80 -4.81; Sc 1.92 -1.80 -4.81; Si 0.00 1.93 -7.08; Si 0.00 -1.93 -7.08"}}], "doubts": ["Some of these results are doubtful; see the notes after them."], "notes_on_the_results": {"doubts": ["The state at 2.1 Å may be a magnet, as its test with spin gave no usable energy.", "The state at 5.4 Å may be a magnet, as its test with spin gave no usable energy."]}, "run_times": ["rev-vdW-DF2 single points on a crystal at several volumes in VASP, 2 runs (2 to 4 atoms): 395 to 665 s each on 16 vCPUs (AMD EPYC).", "RPBE single points on a crystal at several volumes in VASP, 2 runs (2 to 4 atoms): 23 to 237 s each on 16 vCPUs (AMD EPYC).", "BEEF-vdW single points on a crystal at several volumes in VASP, 2 runs (2 to 4 atoms): 395 to 801 s each on 16 vCPUs (AMD EPYC, Intel Xeon).", "r²SCAN+rVV10 single points on a crystal at several volumes in VASP, 2 runs (2 to 4 atoms): 367 to 716 s each on 16 vCPUs (AMD EPYC, Intel Xeon).", "a search with the learned potential PET-MAD, 4 runs (48 atoms): 39 to 66 s each on 16 vCPUs (AMD EPYC).", "rev-vdW-DF2 relaxation of a slab in VASP, with the learned potential PET-MAD choosing the steps, 6 runs (48 atoms): 479 to 1,647 s each on 16 vCPUs (AMD EPYC, Intel Xeon).", "rev-vdW-DF2 single point on a slab in VASP, with Bader's charges by critic2, 4 runs (48 atoms): 404 to 495 s each on 16 vCPUs (AMD EPYC, Intel Xeon).", "RPBE, BEEF-vdW and r²SCAN+rVV10 single points on a slab in VASP, 4 runs (48 atoms): 854 to 2,608 s each on 16 vCPUs (AMD EPYC, Intel Xeon).", "rev-vdW-DF2 test for spin in VASP, 4 runs (48 atoms): 1,075 to 1,905 s each on 16 vCPUs (AMD EPYC, Intel Xeon).", "rev-vdW-DF2 relaxation of a molecule, and its single points in four functionals, in VASP, 2 runs (2 to 3 atoms): 132 to 206 s each on 16 vCPUs (AMD EPYC)."]}